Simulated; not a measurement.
{"step": "SiH3CH3* → CH3* + SiH3*", "covered_by": "(EtCp)*, 3 in the cell, or 1.9 a nm²", "abbreviations": {"EtCp": "ethylcyclopentadienyl, C7H9"}, "face": "NiSi(111)", "about": "Part of a network of reactions for the thermal atomic layer deposition of NiSi on itself. The slab was cut from the crystal at rev-vdW-DF2's lattice (a = 5.156, b = 3.364, c = 5.600 Å), and is 8.2 Å thick, with its lowest 57% of atoms held and Ni and Si outermost. In rev-vdW-DF2 it had the lowest surface energy, by only 1 to 3%, of 39 endings of 9 low-index faces that aren't polar, each in its smallest cell, at chemical potentials midway between those of the film's equilibria with its two neighbouring solids. In rev-vdW-DF2's tests of this slab with Cl, CO and an adatom, a finer k-mesh than the energies' moved an energy of adsorption by up to 0.01 eV (0.8%), a wider cell (where the site was the same) by 0.009 eV (0.7%), and more held layers by 0.03 eV (2.3%), where the percentages are of those energies' mean size.", "method": "Plane-wave PAW DFT in our DFT code. rev-vdW-DF2 made the structures and vibrations, from starts that learned potentials proposed, and r²SCAN+rVV10, optB88-vdW and RPBE are single points on those structures. optB88-vdW is close kin to rev-vdW-DF2, so their agreement shows little. RPBE has no dispersion, so it binds large fragments too weakly, to the slab and to each other. A star marks what is adsorbed. Energies are electronic, with no zero-point energy unless they say so. PET-MAD ran with D3 dispersion. The slab is Ni56Si64, with its lowest 68 atoms held, in a cell of 1.54 nm² by 27.5 Å, with a dipole correction. Its k-mesh is 2×2 shifted for structures and 3×3 shifted for energies, which are extrapolated from a Gaussian smearing of 0.2 eV. Each energy had a search for lower electronic states. rev-vdW-DF2's also tested for a magnet, and the other methods have spin only where it found one. In a bond or a structure the slab's atoms are marked (s) and the layer's (l), and z is from the slab's highest atom under the layer alone. Atoms count as bonded within 1.22 times the sum of their covalent radii plus 0.1 Å, and hollows of different stacking aren't told apart. Wavenumbers are with the slab held still, so by the reduced mass the stretch of a bond to one of its atoms is too low, by up to about half where that atom is much the lighter. The layer is held still too, so the stretch of a heavy atom's bond to one of its light atoms can be several times too low. The layer's copies are spectators, and whatever the equation names is added to them. Every structure has that same count, which stay whole on the slab but are arranged anew, and its energy is taken against the layer alone, as its own search arranged it, which needn't be the lowest way. What is added can squeeze the spectators into the rest of a small cell, which can cost more than on a wide face at this coverage. Only a metal atom that is added, bare or in a complex, may bond to spectators, and not if one of its ligands is their like. Any other bond to one counts as another species, and so as another step. Whether such a layer would form, or last at a process's temperature, isn't tested here. Each reactant and product is at its lowest found, in a cell of its own with the whole layer. But SiH3CH3* was sought by landing the free molecule, so a lower form may lie behind a barrier. A path may pass through such a form, and the values still count from the given one.", "the_layer_alone_in_rev-vdW-DF2": {"copies_by_their_bonds": {"C to 1 Si (×3)": 3}}, "search": "The learned potential PET-MAD began 18 scans and 40 guesses with the bonds half made, tried tops in 112 further arrangements of the spectators, and refined the lowest. DFT tried 3 of its lowest paths, and a lower one may exist. Moves between sites, of the spectators too, are taken to be faster than the step.", "known_errors": ["Against 15 barriers of small molecules on Ru, Rh, Ir and NiAl, derived from measurements (three are those of functionals that match molecular beams, one of them RPBE), the mean absolute error was 0.41 eV (46% of the mean size) in rev-vdW-DF2, 0.50 (55%) in r²SCAN+rVV10, 0.35 (39%) in optB88-vdW and 0.16 (18%) in RPBE. On average rev-vdW-DF2 put the 7 from the gas 0.56 eV (77%) too low, the 5 splittings on the surface 0.29 eV (31%) too low and the 3 recombinations 0.28 eV (22%) too high. In rev-vdW-DF2, 29 differences between them of over 0.2 eV (0.87 on average) were 58% off, and 86% had the right sign. So rev-vdW-DF2 missed our pass mark (0.2 eV and 25%, with differences under 50% off and 85% right in sign). RPBE met it. Trends between faces are barely tested. No measured case had a halogen, a precursor or a large ligand, or was on Mo or a silicide.", "That check is of clean faces. Among spectators only two values were checked, water's binding among O on Ru and CO's barrier to burning among O on Rh (with 0.44 of a layer, against the measured 0.5), and the mean absolute error was 0.18 eV (20% of the mean size) in rev-vdW-DF2, 0.33 (37%) in r²SCAN+rVV10, 0.18 (21%) in optB88-vdW and 0.27 (30%) in RPBE. These are too few for a pass.", "A lower arrangement may exist. A fragment that is no step's reactant has seldom had such a start.", "Of 161 random states and tops on covered faces, a search twice as long from another seed found one lower by over 0.1 eV for 29 (18%), by 1.12 eV at most, and only a higher one for 25. It found one for 1 of the 2 that had none.", "In 14 random cases with no spin in the narrower cells, VASP's r²SCAN+rVV10 gave the saddles' heights over their two ends within 0.008 eV of this program's on average (1.0% of their mean size), and 0.04 eV at worst."], "outcome": "On the lowest proposed path DFT couldn't converge this step's saddle, so the barrier is only an estimate, which may be too high or too low. The top is no stationary point: DFT relaxed it with its reacting coordinates held where PET-MAD's path was highest, and with springs on any other bond within the adsorbate that was about to part. ", "top_above_the_reactants_eV": {"clean": {"r²SCAN+rVV10": 1.28, "optB88-vdW": 1.41, "RPBE": 1.51}}, "top_above_the_free_molecule_eV": {"clean": {"r²SCAN+rVV10": 0.86, "optB88-vdW": 0.99, "RPBE": 1.66}}, "top_above_the_products_eV": {"clean": {"r²SCAN+rVV10": 2.67, "optB88-vdW": 2.61, "RPBE": 2.65}}, "reaction_energy_eV": {"covered": {"rev-vdW-DF2": -1.17, "r²SCAN+rVV10": -1.29, "optB88-vdW": -1.31, "RPBE": -1.31, "range": "0.14 eV, 11% of their mean size (0.14 eV without RPBE)", "signs": "agree"}, "clean": {"rev-vdW-DF2": -1.2, "r²SCAN+rVV10": -1.39, "optB88-vdW": -1.2, "RPBE": -1.14}}, "in_rev-vdW-DF2": {"apart": {"SiH3CH3*": "Si to 1 Ni; H to 1 Ni", "CH3*": "C to 1 Si", "SiH3*": "Si to 1 Si"}, "at_the_top": {"bonds_to_the_slab_Å": {"C1–Si(s)": [2.11], "Si5–Ni(s)": [2.23], "Si5–Si(s)": [2.48], "H7–Ni(s)": [1.56]}, "own_bonds_Å": {"C1–H2": 1.1, "C1–H3": 1.11, "C1–H4": 1.09, "C1–Si5": 2.25, "Si5–H6": 1.49, "Si5–H7": 1.69, "Si5–H8": 1.5}, "bader_charge_e": -0.29, "bader_charges_e": {"C1": -0.73, "H2": 0.07, "H3": 0.03, "H4": 0.05, "Si5": 2.0, "H6": -0.65, "H7": -0.42, "H8": -0.65}, "work_function_eV": {"the_layer_alone": 3.83, "with_it": 3.7}, "wavenumbers_cm-1": "117i 105 140 174 209 307 378 397 457 619 674 742 783 876 1062 1195 1368 1379 1619 2118 2132 2900 2939 3083", "to_the_nearest_spectators_Å": ["H7–H(l) 1.98", "H4–C(l) 2.58", "Si5–H(l) 3.85"]}}, "notes": ["SiH3CH3* is bound differently on the clean face (no bond to the slab), so the two faces' values are of unlike states.", "Some of the clean face's values are from a cell of another width.", "The two faces' tops are bound in unlike ways, so their difference includes a change of path.", "In RPBE the reactant lies above the free molecule at this structure, so barriers and rates from that state mean little there."], "run_times": ["a search for a fragment's layers with the learned potential PET-MAD (200 atoms): 2,948 s on 16 vCPUs (AMD EPYC).", "anneals by molecular dynamics, and relaxations with a learned potential, and not DFT (168 atoms): 89 s on one shared H100.", "relaxations with a learned potential, and not DFT (168 atoms): 2 s on one shared H100.", "rev-vdW-DF2 relaxation of a slab in our DFT code, 4 runs (168 atoms): 301 to 651 s each on 16 vCPUs (AMD EPYC).", "rev-vdW-DF2 single point on a slab in our DFT code, with a search for lower electronic states, 3 runs (168 to 176 atoms): 46 to 2,064 s each on 16 vCPUs (AMD EPYC, Intel Xeon).", "a search for a fragment's poses with the learned potential PET-MAD (128 atoms): 429 s on 16 vCPUs (Intel Xeon).", "a search for a step's saddles with the learned potential PET-MAD, 2 runs (128 to 176 atoms): 4,521 to 4,526 s each on 16 vCPUs (AMD EPYC, Intel Xeon).", "a search for a fragment's poses among spectators with the learned potential PET-MAD (176 atoms): 1,122 s on 16 vCPUs (AMD EPYC).", "rev-vdW-DF2 search for a saddle and its ends in our DFT code, with the learned potential PET-MAD choosing the steps (176 atoms): 21,057 s on 16 vCPUs (Intel Xeon).", "r²SCAN+rVV10 single point on a slab in our DFT code, with a search for lower electronic states, 2 runs (168 to 176 atoms): 475 to 507 s each on 16 vCPUs (AMD EPYC, Intel Xeon).", "optB88-vdW single point on a slab in our DFT code, with a search for lower electronic states, 2 runs (168 to 176 atoms): 131 to 209 s each on 16 vCPUs (AMD EPYC, Intel Xeon).", "RPBE single point on a slab in our DFT code, with a search for lower electronic states, 2 runs (168 to 176 atoms): 120 to 122 s each on 16 vCPUs (AMD EPYC, Intel Xeon).", "rev-vdW-DF2 force constants of an adsorbate by finite differences in our DFT code, 2 runs (176 atoms): 1,560 to 2,372 s each on 16 vCPUs (Intel Xeon)."]}